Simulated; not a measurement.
{"material": "Ag(111) on WO₂(100) (tugarinovite structure)", "family": "metal films on metallic oxides", "design": {"metal": "Ag(111)", "substrate": "WO2(100)"}, "interface": "Ag(111) on WO₂(100) (tugarinovite structure)", "metal_structure": "fcc", "model": "A clean film on a clean face, at 0 K. It is strained to a common cell with at least six of its atoms to a layer, and never to a smaller one or a multiple of that, even where the two lattices match, so it usually meets the face at many different sites. The work of adhesion is the work to part them, or twice the metal's surface energy if that is less. The contact angle follows from it by the Young–Dupré equation.", "method": "r²SCAN+rVV10 with PAW at 450 eV, in the DFT code. The learned potential PET-MAD searched for the face's reconstruction and the film's placing, and DFT relaxed the lowest that it found, with the ceramic's lower half held and the film's outer layers rigid. There is no dipole correction. Each material's crystal and surface energy, and an insulator's band edges, were calculated once beforehand, and aren't among this design's timed runs.", "check_against_measurements": {"summary": "No measurement of wetting was found for these crystals, so the values are unchecked. On insulating oxides and halides, the same method's changes were 0.73 J/m² off, against 0.84 for predicting none.", "properties": {}}, "known_limit": "There is no Hubbard U, and no spin unless the metal is a magnet, so the oxide's metal ions at the cut face may be poorly described.", "work_of_adhesion_J_per_m2": 1.16, "work_to_part_J_per_m2": 1.16, "work_to_part_before_sides_relax_J_per_m2": 1.4, "work_to_part_by_PET_MAD_J_per_m2": 0.81, "given_back_as_sides_relax_J_per_m2": {"film": 0.04, "ceramic": 0.2}, "contact_angle_degrees": 94, "metal_surface_energy_J_per_m2": 1.24, "ceramic_surface_energy_mean_of_both_faces_J_per_m2": 1.91, "first_layer_above_highest_ceramic_atom_angstrom": 2.14, "first_layer_to_nearest_ceramic_atom": {"Ag–O": {"least_angstrom": 2.3, "mean_angstrom": 2.69, "film_atoms": 15, "film_atoms_near_the_least": 7, "near_means_within_angstrom": 0.35}, "Ag–W": {"least_angstrom": 2.92, "mean_angstrom": 3.15, "film_atoms": 15, "film_atoms_near_the_least": 12, "near_means_within_angstrom": 0.35}}, "in_the_top_angstrom_of_a_cell_of_the_bare_face": "2 O and 2 W", "area_angstrom2": 110.9, "film_principal_strains": [0.0522, -0.023], "angle_as_laid_between_film_shortest_in_plane_bond_and_face_shortest_repeat_degrees": 7.3, "k_mesh": [4, 2, 1], "crystals": ["WO₂ is indexed in P21/c, with a = 5.550 Å, b = 4.898 Å, c = 5.660 Å, β = 120.7°, as DFT relaxed it. It started from the Crystallography Open Database's entry 1548686, which PET-MAD relaxed first."], "structure_relaxed_by_PET_MAD": {"cell_angstrom": [[4.898, 5.66, 0.0], [-9.797, 11.32, 0.0], [0.0, 0.0, 28.557]], "elements": ["O", "O", "O", "O", "O", "O", "O", "O", "W", "W", "W", "W", "W", "W", "W", "W", "O", "O", "O", "O", "O", "O", "O", "O", "O", "O", "O", "O", "O", "O", "O", "O", "W", "W", "W", "W", "W", "W", "W", "W", "O", "O", "O", "O", "O", "O", "O", "O", "O", "O", "O", "O", "O", "O", "O", "O", "W", "W", "W", "W", "W", "W", "W", "W", "O", "O", "O", "O", "O", "O", "O", "O", "O", "O", "O", "O", "O", "O", "O", "O", "W", "W", "W", "W", "W", "W", "W", "W", "O", "O", "O", "O", "O", "O", "O", "O", "Ag", "Ag", "Ag", "Ag", "Ag", "Ag", "Ag", "Ag", "Ag", "Ag", "Ag", "Ag", "Ag", "Ag", "Ag", "Ag", "Ag", "Ag", "Ag", "Ag", "Ag", "Ag", "Ag", "Ag", "Ag", "Ag", "Ag", "Ag", "Ag", "Ag", "Ag", "Ag", "Ag", "Ag", "Ag", "Ag", "Ag", "Ag", "Ag", "Ag", "Ag", "Ag", "Ag", "Ag", "Ag", "Ag", "Ag", "Ag", "Ag", "Ag", "Ag", "Ag", "Ag", "Ag", "Ag", "Ag", "Ag", "Ag", "Ag", "Ag"], "positions_angstrom": [[-1.334, 10.649, 5.501], [-6.232, 10.649, 5.501], [3.564, 4.989, 5.501], [-1.334, 4.989, 5.501], [-1.116, 7.819, 5.5], [-6.015, 7.819, 5.5], [-6.015, 13.479, 5.5], [-1.116, 2.159, 5.5], [-0.146, 6.212, 6.256], [-5.044, 6.212, 6.256], [-5.044, 11.872, 6.256], [-0.146, 0.552, 6.256], [-2.304, 9.043, 6.255], [-7.203, 9.043, 6.255], [2.594, 3.383, 6.255], [-2.304, 3.383, 6.255], [-3.549, 7.511, 6.683], [-3.549, 13.171, 6.683], [1.35, 1.851, 6.683], [1.35, 7.511, 6.683], [-3.8, 10.34, 6.681], [-8.698, 10.34, 6.681], [1.099, 4.68, 6.681], [-3.8, 4.68, 6.681], [-1.368, 9.509, 7.868], [-6.266, 9.509, 7.868], [-6.266, 15.168, 7.868], [-1.368, 3.849, 7.868], [-1.082, 6.678, 7.869], [-1.082, 12.338, 7.869], [-5.981, 12.338, 7.869], [3.816, 6.678, 7.869], [-2.514, 7.92, 8.403], [-2.514, 13.58, 8.403], [-7.413, 13.58, 8.403], [2.384, 7.92, 8.403], [-4.834, 10.75, 8.404], [-4.834, 16.41, 8.404], [0.064, 5.09, 8.404], [0.064, 10.75, 8.404], [-3.93, 9.081, 9.163], [-3.93, 14.741, 9.163], [0.968, 3.421, 9.163], [0.968, 9.081, 9.163], [-3.418, 6.251, 9.163], [-3.418, 11.911, 9.163], [-8.316, 11.911, 9.163], [1.481, 6.251, 9.163], [-1.49, 7.921, 10.198], [-6.39, 7.909, 10.195], [-6.384, 13.578, 10.196], [-1.484, 2.262, 10.198], [-0.962, 10.746, 10.196], [-5.861, 10.748, 10.198], [3.94, 5.092, 10.197], [-0.957, 5.093, 10.202], [-0.04, 9.065, 11.001], [-4.953, 9.054, 10.996], [-4.938, 14.73, 10.998], [-0.042, 3.412, 11.001], [-2.408, 6.242, 11.001], [-2.41, 11.887, 10.994], [-7.3, 11.899, 11.002], [2.499, 6.241, 10.998], [-3.844, 7.473, 11.49], [-3.829, 13.141, 11.5], [1.074, 1.828, 11.502], [1.075, 7.486, 11.491], [-3.527, 10.302, 11.494], [-8.412, 10.315, 11.496], [1.391, 4.652, 11.502], [-3.516, 4.653, 11.489], [-1.35, 6.668, 12.639], [-1.358, 12.301, 12.639], [-6.236, 12.317, 12.638], [3.571, 6.652, 12.629], [-1.101, 9.488, 12.642], [-6.018, 9.478, 12.609], [-6.002, 15.135, 12.642], [-1.098, 3.83, 12.654], [-2.552, 10.747, 13.208], [-7.43, 10.767, 13.236], [2.364, 5.111, 13.219], [-2.536, 5.11, 13.218], [-4.836, 7.923, 13.228], [-4.795, 13.588, 13.213], [0.101, 2.279, 13.223], [0.09, 7.94, 13.226], [-3.55, 9.168, 13.809], [-3.538, 14.853, 13.83], [1.35, 3.552, 13.841], [1.379, 9.184, 13.814], [-3.838, 6.338, 13.823], [-3.817, 12.008, 13.825], [-8.677, 12.039, 13.837], [1.101, 6.369, 13.816], [-5.756, 18.206, 15.904], [-1.701, 21.227, 15.95], [-2.713, 18.537, 16.027], [-7.566, 20.486, 16.037], [-3.72, 23.476, 16.133], [-4.758, 20.795, 16.015], [-9.605, 22.77, 16.013], [-5.704, 25.736, 15.93], [-6.57, 23.088, 15.915], [-11.389, 25.006, 15.796], [-7.484, 28.071, 16.076], [-8.592, 25.476, 16.114], [-13.521, 27.182, 16.116], [-9.733, 30.266, 16.099], [-10.699, 27.659, 15.8], [-4.292, 19.187, 18.33], [-5.278, 16.565, 18.35], [-1.381, 19.59, 18.39], [-6.239, 21.484, 18.354], [-7.218, 18.828, 18.367], [-3.305, 21.825, 18.346], [-8.178, 23.741, 18.329], [-9.178, 21.109, 18.32], [-5.274, 24.134, 18.357], [-10.19, 26.016, 18.334], [-11.112, 23.381, 18.372], [-7.203, 26.384, 18.383], [-12.113, 28.238, 18.355], [-13.073, 25.561, 18.348], [-9.183, 28.604, 18.33], [-2.895, 20.199, 20.704], [-3.874, 17.558, 20.704], [-4.854, 14.916, 20.704], [-4.854, 22.463, 20.704], [-5.834, 19.822, 20.704], [-6.813, 17.18, 20.704], [-6.813, 24.727, 20.704], [-7.793, 22.086, 20.704], [-8.773, 19.444, 20.704], [-8.773, 26.991, 20.704], [-9.752, 24.35, 20.704], [-10.732, 21.708, 20.704], [-10.732, 29.255, 20.704], [-11.712, 26.614, 20.704], [-12.692, 23.972, 20.704], [-5.507, 18.186, 23.057], [-1.588, 21.205, 23.057], [-2.568, 18.564, 23.057], [-7.466, 20.45, 23.057], [-3.548, 23.469, 23.057], [-4.527, 20.828, 23.057], [-9.426, 22.714, 23.057], [-5.507, 25.733, 23.057], [-6.487, 23.092, 23.057], [-11.385, 24.978, 23.057], [-7.466, 27.997, 23.057], [-8.446, 25.356, 23.057], [-13.345, 27.242, 23.057], [-9.426, 30.261, 23.057], [-10.406, 27.62, 23.057]]}, "structure_relaxed_by_DFT": {"cell_angstrom": [[4.898, 5.66, 0.0], [-9.797, 11.32, 0.0], [0.0, 0.0, 28.557]], "elements": ["O", "O", "O", "O", "O", "O", "O", "O", "W", "W", "W", "W", "W", "W", "W", "W", "O", "O", "O", "O", "O", "O", "O", "O", "O", "O", "O", "O", "O", "O", "O", "O", "W", "W", "W", "W", "W", "W", "W", "W", "O", "O", "O", "O", "O", "O", "O", "O", "O", "O", "O", "O", "O", "O", "O", "O", "W", "W", "W", "W", "W", "W", "W", "W", "O", "O", "O", "O", "O", "O", "O", "O", "O", "O", "O", "O", "O", "O", "O", "O", "W", "W", "W", "W", "W", "W", "W", "W", "O", "O", "O", "O", "O", "O", "O", "O", "Ag", "Ag", "Ag", "Ag", "Ag", "Ag", "Ag", "Ag", "Ag", "Ag", "Ag", "Ag", "Ag", "Ag", "Ag", "Ag", "Ag", "Ag", "Ag", "Ag", "Ag", "Ag", "Ag", "Ag", "Ag", "Ag", "Ag", "Ag", "Ag", "Ag", "Ag", "Ag", "Ag", "Ag", "Ag", "Ag", "Ag", "Ag", "Ag", "Ag", "Ag", "Ag", "Ag", "Ag", "Ag", "Ag", "Ag", "Ag", "Ag", "Ag", "Ag", "Ag", "Ag", "Ag", "Ag", "Ag", "Ag", "Ag", "Ag", "Ag"], "positions_angstrom": [[-1.334, 10.649, 5.501], [-6.232, 10.649, 5.501], [3.564, 4.989, 5.501], [-1.334, 4.989, 5.501], [-1.116, 7.819, 5.5], [-6.015, 7.819, 5.5], [-6.015, 13.479, 5.5], [-1.116, 2.159, 5.5], [-0.146, 6.212, 6.256], [-5.044, 6.212, 6.256], [-5.044, 11.872, 6.256], [-0.146, 0.552, 6.256], [-2.304, 9.043, 6.255], [-7.203, 9.043, 6.255], [2.594, 3.383, 6.255], [-2.304, 3.383, 6.255], [-3.549, 7.511, 6.683], [-3.549, 13.171, 6.683], [1.35, 1.851, 6.683], [1.35, 7.511, 6.683], [-3.8, 10.34, 6.681], [-8.698, 10.34, 6.681], [1.099, 4.68, 6.681], [-3.8, 4.68, 6.681], [-1.368, 9.509, 7.868], [-6.266, 9.509, 7.868], [-6.266, 15.168, 7.868], [-1.368, 3.849, 7.868], [-1.082, 6.678, 7.869], [-1.082, 12.338, 7.869], [-5.981, 12.338, 7.869], [3.816, 6.678, 7.869], [-2.514, 7.92, 8.403], [-2.514, 13.58, 8.403], [-7.413, 13.58, 8.403], [2.384, 7.92, 8.403], [-4.834, 10.75, 8.404], [-4.834, 16.41, 8.404], [0.064, 5.09, 8.404], [0.064, 10.75, 8.404], [-3.93, 9.081, 9.163], [-3.93, 14.741, 9.163], [0.968, 3.421, 9.163], [0.968, 9.081, 9.163], [-3.418, 6.251, 9.163], [-3.418, 11.911, 9.163], [-8.316, 11.911, 9.163], [1.481, 6.251, 9.163], [-1.494, 7.933, 10.208], [-6.392, 7.925, 10.203], [-6.386, 13.594, 10.207], [-1.487, 2.277, 10.209], [-0.961, 10.758, 10.206], [-5.859, 10.763, 10.206], [3.941, 5.104, 10.206], [-0.956, 5.104, 10.21], [-0.046, 9.071, 10.99], [-4.954, 9.066, 10.988], [-4.941, 14.74, 10.992], [-0.045, 3.417, 10.997], [-2.408, 6.246, 10.992], [-2.406, 11.897, 10.984], [-7.297, 11.906, 10.996], [2.499, 6.245, 10.993], [-3.851, 7.469, 11.504], [-3.831, 13.141, 11.513], [1.068, 1.824, 11.52], [1.066, 7.479, 11.504], [-3.521, 10.301, 11.505], [-8.407, 10.316, 11.515], [1.393, 4.649, 11.518], [-3.514, 4.647, 11.502], [-1.372, 6.684, 12.632], [-1.372, 12.324, 12.621], [-6.252, 12.341, 12.629], [3.545, 6.679, 12.623], [-1.086, 9.51, 12.626], [-5.995, 9.5, 12.613], [-5.984, 15.165, 12.631], [-1.081, 3.853, 12.64], [-2.54, 10.768, 13.175], [-7.422, 10.784, 13.207], [2.374, 5.127, 13.202], [-2.539, 5.117, 13.187], [-4.83, 7.943, 13.194], [-4.804, 13.611, 13.184], [0.088, 2.293, 13.203], [0.076, 7.946, 13.192], [-3.516, 9.13, 13.799], [-3.514, 14.819, 13.824], [1.371, 3.509, 13.837], [1.394, 9.143, 13.798], [-3.865, 6.298, 13.806], [-3.83, 11.971, 13.816], [-8.704, 12.001, 13.831], [1.063, 6.327, 13.795], [-5.754, 18.17, 15.888], [-1.712, 21.194, 15.941], [-2.7, 18.532, 15.971], [-7.586, 20.477, 16.003], [-3.724, 23.461, 16.083], [-4.77, 20.792, 15.97], [-9.643, 22.753, 15.964], [-5.718, 25.75, 15.943], [-6.59, 23.106, 15.92], [-11.455, 25.0, 15.815], [-7.564, 28.068, 16.077], [-8.608, 25.438, 16.066], [-13.535, 27.196, 16.067], [-9.701, 30.249, 16.082], [-10.661, 27.641, 15.826], [-4.287, 19.175, 18.261], [-5.269, 16.558, 18.303], [-1.386, 19.585, 18.332], [-6.238, 21.478, 18.296], [-7.221, 18.821, 18.31], [-3.307, 21.814, 18.292], [-8.184, 23.726, 18.276], [-9.173, 21.1, 18.277], [-5.262, 24.128, 18.304], [-10.178, 26.012, 18.278], [-11.109, 23.377, 18.313], [-7.212, 26.373, 18.332], [-12.123, 28.235, 18.292], [-13.072, 25.561, 18.295], [-9.19, 28.604, 18.308], [-2.883, 20.201, 20.616], [-3.863, 17.559, 20.616], [-4.843, 14.918, 20.616], [-4.843, 22.465, 20.616], [-5.822, 19.823, 20.616], [-6.802, 17.182, 20.616], [-6.802, 24.729, 20.616], [-7.782, 22.087, 20.616], [-8.762, 19.446, 20.616], [-8.762, 26.993, 20.616], [-9.741, 24.351, 20.616], [-10.721, 21.71, 20.616], [-10.721, 29.257, 20.616], [-11.701, 26.615, 20.616], [-12.68, 23.974, 20.616], [-5.496, 18.188, 22.968], [-1.577, 21.207, 22.968], [-2.557, 18.566, 22.968], [-7.455, 20.452, 22.968], [-3.536, 23.471, 22.968], [-4.516, 20.83, 22.968], [-9.415, 22.716, 22.968], [-5.496, 25.735, 22.968], [-6.476, 23.094, 22.968], [-11.374, 24.98, 22.968], [-7.455, 27.999, 22.968], [-8.435, 25.358, 22.968], [-13.333, 27.244, 22.968], [-9.415, 30.263, 22.968], [-10.394, 27.622, 22.968]]}, "run_times": ["search of a film's placings with PET-MAD (156 atoms): 61 s on 16 vCPUs (AMD EPYC).", "r²SCAN+rVV10 relaxation of a slab, 5 runs (60 to 156 atoms): 84 to 636 s each on 16 vCPUs (AMD EPYC, Intel Xeon)."]}